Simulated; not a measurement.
{"formula": "CsAgOsCl6", "space_group": "C2", "property": "relaxed structure and formation energy", "method": {"name": "r²SCAN+rVV10", "program": "dft"}, "notes": ["A learned potential took the relaxation's first steps, and DFT finished it. No distortion of lower symmetry was looked for, except any that an order of spins or orbitals brings, so the crystal may be unstable against one.", "The values with spin–orbit coupling rest on a further run, with no atom moved and the spins started along c. All the others leave it out.", "The hull is built from a list of measured and predicted phases of these elements, in the same method. Most of those were relaxed by a learned potential and then loosely by DFT, which in a few left the potential's cell as it was.", "In our tests the cohesive energies of 22 transition metals missed by 0.4 eV per atom on average, and a compound carries its elements' errors in proportion.", "A label such as Cl1 counts that element's sites, in the structure's order.", "The formation energy is relative to bcc Cs, fcc Ag, hcp Os and Cl₂ molecules.", "Our list of phases has no other structure of this formula, so none was compared.", "Its gap is called direct or indirect in the zone of the magnetic cell, which is 4 times as large as the crystal's primitive cell and folds its bands.", "Without a U, the gap in r²SCAN+rVV10 of a compound with moments on an open d shell can be several times too narrow.", "The magnetic orders were compared without spin–orbit coupling, which is strong on Os, and can change which is lowest.", "r²SCAN+rVV10 can choose the wrong magnetic order, or give one to a crystal that really has none."], "caution": "Some of these results are doubtful; see the notes after them.", "values": {"formation_energy_eV_per_atom": -1.038, "energy_above_hull_meV_per_atom": 81, "cohesive_energy_eV_per_atom": 3.31, "band_gap_eV": 0.45, "gap_is_direct": true, "least_direct_gap_eV": 0.45, "density_g_per_cm3": 3.77, "volume_Å3_per_atom": 31.48, "magnetic_order": "antiferromagnetic", "kind_of_order_is_decided_in_this_method": true, "net_moment_μB_per_formula_unit": 0.0, "formation_energy_with_spin_orbit_eV_per_atom": -1.045, "band_gap_with_spin_orbit_eV": 0.39, "dimensions_of_bonding": 3, "is_polar": true, "nearest_neighbours_Å": {"Os–Cl": 2.32, "Ag–Cl": 2.68, "Cs–Cl": 3.37}, "neighbours": {"Cs": "6 Cl (2 at 3.37, 2 at 3.42 and 2 at 3.45 Å)", "Ag": "6 Cl (2 at 2.68, 2 at 2.71 and 2 at 2.81 Å)", "Os": "6 Cl (2 at 2.32, 2 at 2.33 and 2 at 2.36 Å) [OsCl₆ octahedron, angles 87 to 94°]", "Cl1": "1 Os at 2.32 Å, 1 Ag at 2.81 Å (Os–Cl–Ag 101°) and 1 Cs at 3.37 Å", "Cl2": "1 Os at 2.33 Å, 1 Ag at 2.71 Å (Os–Cl–Ag 98°) and 1 Cs at 3.42 Å", "Cl3": "1 Os at 2.36 Å, 1 Ag at 2.68 Å (Os–Cl–Ag 98°) and 1 Cs at 3.45 Å"}, "shortest_distances_of_other_pairs_Å": {"Ag–Os": 3.81}, "lowest_mixture_of_other_formulas": [{"formula": "CsOsCl6", "space_group": "C2/c", "share_of_atoms": 0.593, "formation_energy_eV_per_atom": -1.198, "structure_is_from": "OQMD"}, {"formula": "AgCl", "space_group": "Fm-3m", "share_of_atoms": 0.222, "formation_energy_eV_per_atom": -0.673, "structure_is_from": "the Materials Project"}, {"formula": "Cs2OsCl6", "space_group": "I4/mmm", "share_of_atoms": 0.167, "formation_energy_eV_per_atom": -1.555, "structure_is_by_analogy": true}, {"formula": "Os", "share_of_atoms": 0.018}], "energy_above_that_mixture_meV_per_atom": 81}, "structure": {"cell": {"a": 7.003, "b": 10.964, "c": 7.388, "beta": 92.65}, "sites": [["Cs", "2a", 0, 0, 0], ["Ag", "2b", 0, 0.6971, 0.5], ["Os", "2b", 0, 0.3334, 0.5], ["Cl", "4c", 0.1516, 0.4866, 0.6701], ["Cl", "4c", 0.1681, 0.1877, 0.6734], ["Cl", "4c", 0.2466, 0.3258, 0.294]], "relaxed_in": "r²SCAN+rVV10", "before_relaxation": {"source": "a calculated one from the Alexandria database", "space_group": "P312", "cell": {"a": 6.87, "c": 7.481}, "sites": [["Cs", "1a", 0, 0, 0], ["Ag", "1d", "1/3", "2/3", 0.5], ["Os", "1f", "2/3", "1/3", 0.5], ["Cl", "6l", 0.393, 0.0467, 0.6799]]}}, "notes_on_the_results": {"notes": ["The crystal's relaxation began in space group P312 with 9 atoms in the primitive cell, and didn't keep that symmetry.", "Through its 6 Cl, Ag shares edges with 3 Os. Through its 6 Cl, Os shares edges with 3 Ag. That count leaves out Cs.", "The pattern of the opposed spins is in doubt, since the order that was lowest in rougher runs seems to lack a change of structure by which the ground state gained.", "Against the structure on which the magnetic orders were first compared, the lowest one's relaxation strains the crystal by up to 5.7% and shifts atoms by up to 0.31 Å."], "on_the_method": {"known_error": "On compounds with a large volume per atom in our tests, it missed measured formation enthalpies by 0.06 eV per atom and volumes by 1.7% on average. Its competing phases and elements may have used any of our builds. Put on one zero, their energies agreed within 0.13 meV per atom in nine of ten, but about one magnetic run in fifty ended in another state."}}, "run_times": {"relaxation_and_ground_state": ["The learned potential PET-MAD, first guess at the structure, which DFT may not use (9 atoms): 12 s on 4 vCPUs (Intel Xeon).", "r²SCAN+rVV10 single point, 4 runs (9 atoms): from 5 s (4×4×4 k-mesh, light settings) to 35 s (150 k-points, spin-polarised) on 4 vCPUs, summing to 67 s.", "r²SCAN+rVV10 single point, 10 runs (spin-polarised): from 11 s (18 atoms, 32 k-points, light settings) to 2.6 min (36 atoms, 16 k-points, light settings) on 16 vCPUs, summing to 9.2 min.", "r²SCAN+rVV10 relaxation, 2 runs (spin-polarised): 17 s (9 atoms, 150 k-points, 5 steps) and 2.5 min (36 atoms, 15 k-points, 15 steps) on 16 vCPUs.", "r²SCAN+rVV10 single point with band energies, 3 runs (36 atoms, spin-polarised): from 61 s (12 k-points, bands at 10 k-points) to 6.3 min (48 k-points, bands at 47 k-points) on 16 vCPUs (Intel Xeon), summing to 13 min.", "r²SCAN+rVV10+SOC single point with band energies (36 atoms, 12 k-points, bands at 10 k-points): 2.0 min on 16 vCPUs (Intel Xeon).", "Together these used 7.3 vCPU-hours."]}}